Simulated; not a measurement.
{"formula": "MgHgZn2Se4", "space_group": "I-42m", "property": "point defect", "of": {"defect": "Al on Mg's site"}, "method": {"name": "r²SCAN+rVV10 supercell at one k-point, searched from several starting structures in PBEsol, corrected for its size, and set against HSE06's band edges", "program": "VASP 6.6.1, with our DFT code for the band edges and the permittivity, and pydefect 0.10.1 for the correction"}, "notes": ["Charges from +1 to −1 were calculated, in a supercell of 48 atoms whose images lie 10.9 Å apart. There, at one mean-value k-point, away from Γ, VASP relaxed eleven defect structures with PBEsol, and then, with r²SCAN+rVV10, the best at each charge that the defect held. A relaxation stops, often at its first step in the second functional, once it is predicted to gain under 4 meV more in the first or 8 meV in the second, and that gain is counted. One that runs out of steps may have up to 50 meV left. The size correction (after Kumagai and Oba) uses a static permittivity of 10.7 to 10.8 by axis.", "Only the nearest neighbours are listed, so longer bonds may be left out.", "The remaining notes are on the crystal's structure and ground state.", "The gap in r²SCAN+rVV10 is typically 20 to 30% too narrow, by our tests.", "With spin–orbit coupling a gap in r²SCAN+rVV10 is usually too narrow, so it needn't be nearer the real one than the gap without."], "values": {"host_band_gap_eV": 1.98, "stable_charges": [1, 0], "transition_levels": [{"charges": "+1/0", "above_valence_band_eV": 1.96, "below_conduction_band_eV": 0.02, "kind": "shallow donor"}], "formation_energy_with_fermi_level_at_valence_band_top_eV": {"+1": -1.12, "0": 0.84, "-1": 3.58}, "formation_energy_with_fermi_level_in_mid_gap_eV": -0.13, "growth_for_these_energies": {"favours_the_defect": "most", "chemical_potentials_from_elements_at_0_K_eV": {"Al": -1.83, "Mg": -2.44}, "in_equilibrium_with": ["the phases into which the crystal would decompose, in its place", "elemental Hg", "solid HgSe from the Materials Project", "solid MgSe from the Materials Project", "solid HgAl₂Se₄ from the Materials Project"]}}, "structure": {"cell": {"a": 5.789, "c": 11.845}, "sites": [["Mg", "2a", 0, 0, 0], ["Hg", "2b", 0, 0, 0.5], ["Zn", "4d", 0, 0.5, 0.25], ["Se", "8i", 0.2421, 0.2421, 0.1352]], "relaxed_in": "r²SCAN+rVV10", "starting_structure": "a calculated one from the Alexandria database"}, "ground_state": {"method": "r²SCAN+rVV10", "program": "our DFT code", "energy_above_hull_meV_per_atom": 29, "magnetic_order": "none"}, "notes_on_the_results": {"notes": ["Aligned by the mean electrostatic potential, HSE06's valence-band top lies 0.30 eV below r²SCAN+rVV10's, and its conduction-band bottom 0.23 eV above r²SCAN+rVV10's, whose gap is 1.44 eV with the supercell's settings. These values leave out spin–orbit coupling, which narrows the ground state's gap by 0.11 eV. Unless it is said below, a deep level stays put while those edges move, so its depth changes by that edge's shift.", "The level (+1/0) is shallow: no deeper state of its electron was found by a search that began in PBEsol, and a hydrogen-like model with a calculated band mass of 0.14 free-electron masses binds it by roughly 0.017 eV. No negative state was found to be stable in the gap (though the crossing (+1/−1) lies only 0.37 eV inside the conduction band).", "At a charge of +1, it has 4 Se at 2.41 Å, where Mg had 4 Se at 2.55 Å.", "At a charge of −1 it or the atoms near it can rearrange, but the best such structure that was found misses being stable by 0.76 eV where it comes nearest: it has 4 Se at 2.34 to 2.42 Å, where Mg had 4 Se at 2.55 Å, and one Hg atom has moved 1.6 Å off its site.", "These energies put the crystal 29 meV per atom above its competing phases of other formulas, which is within the functional's error, so it is taken as level with them, which narrows the chemical potentials' range or fixes them.", "At a charge of −1 the extra electrons spread widely from each of the search's usual starting structures that settled in PBEsol, whose conduction band lies too low. So four distorted starting structures were relaxed again at a k-point where that band lies 0.40 eV higher. The lowest structure that kept those electrons localised was relaxed in r²SCAN+rVV10 at the usual k-point, and kept them there too.", "With the Fermi level less than 1.12 eV above the valence-band top its energy is below zero, so it would form until it had pushed the Fermi level back."], "on_the_method": {"known_error": "Twenty donors' levels were 0.15 eV from measured ones on average, but the seven deeper than 0.1 eV were 0.4 off and the worst 1.4; formation energies were 0.5 eV off for Schottky and Frenkel pairs, nearly all in halides, and a like calculation of neutral oxygen vacancies was 0.8 eV off."}}, "run_times": {"this_property": ["Our DFT code, r²SCAN single point, 2 runs (8 atoms): 5 s (75 k-points) and 17 s (200 k-points) on 4 vCPUs (AMD EPYC).", "Our DFT code, r²SCAN single point with band energies, 2 runs (8 atoms, 75 k-points): 11 s (bands at 3 k-points) and 13 s (bands at 49 k-points) on 4 vCPUs (AMD EPYC).", "Our DFT code, HSE06 single point (8 atoms, 75 k-points): 39 s on 16 vCPUs (AMD EPYC).", "Our DFT code, r²SCAN single point with band energies (8 atoms, 5×5×5 k-mesh, bands at 4 k-points): 11 s on 4 vCPUs (AMD EPYC).", "Our DFT code, r²SCAN DFPT Γ-point phonons, permittivity and Born charges with their ground state (8 atoms, 147 k-points, further k-points of its own for the field's response): 54 s on 16 vCPUs (AMD EPYC).", "pydefect, finite-size charge corrections, 14 runs: 2 to 4 s each on 4 vCPUs (AMD EPYC), summing to 50 s.", "Its runs, timed or not, include those on the perfect crystal, and any on an element, but not those behind its hull of competing phases."]}}